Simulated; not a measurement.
{"formula": "Y3Co2Al5", "space_group": "P4/mbm", "property": "magnetic ground state among collinear orders", "method": {"name": "r²SCAN", "program": "dft", "known_error": "On metals of V to Ni other than oxides and halides in our tests, it told rightly whether a magnet has a net moment or is an antiferromagnet in 82 of 96, made strong magnets' net moments 14% too large on average, and gave moments to 13 of 22 that have no magnetic order. Its competing phases and elements may have used any of our builds. Put on one zero, their energies agreed within 0.13 meV per atom in nine of ten, but about one magnetic run in fifty ended in another state."}, "notes": ["The moments are spins alone, and a site's is that within a sphere whose radius is about 0.4 of its atom's shortest bond.", "A label such as Y2 counts that element's sites, in the structure's order.", "r²SCAN puts the magnetic metals Cr, Fe and Co too low in energy beside many of their compounds, so one that has been made can seem unstable, most of all where that element is among its competing phases.", "Plain r²SCAN's moments in the antiferromagnetic metals that we tested were about right where the measured ones are large, but 1 to 2 μB too high where those are about 2 μB or less. Plain r²SCAN also gives moments, small or large, to many metals that have no magnetic order."], "caution": "Some of these results are doubtful; see the notes after them.", "structure": {"cell": {"a": 9.589, "c": 4.039}, "sites": [["Y", "2a", 0, 0, 0], ["Y", "4g", 0.1767, 0.6767, 0], ["Co", "4g", 0.3842, 0.8842, 0], ["Al", "2c", 0, 0.5, 0.5], ["Al", "8j", 0.0684, 0.2313, 0.5]], "relaxed_in": "r²SCAN", "starting_structure": "a guess, made by putting other elements into another crystal's structure, and relaxing or resizing it with learned potentials"}, "values": {"magnetic_order": "antiferromagnetic", "kind_of_order_is_decided_in_this_method": true, "net_moment_μB_per_formula_unit": 0.0, "site_moments_μB": {"Y2": [0.04, -0.04], "Co": [0.67, -0.67]}, "list_of_orders": [{"order": "the ground state's order (spins opposed in all of the Co–Co pairs at 5.44 Å)", "energy_meV_per_magnetic_atom": -10.5}, {"order": "spins opposed in half of the Co–Co pairs at 5.44 Å (0.4 μB on Co)", "energy_meV_per_magnetic_atom": -2.3}, {"order": "parallel spins (0.2 μB on Co)", "energy_meV_per_magnetic_atom": 0}, {"order": "no moments", "energy_meV_per_magnetic_atom": 2.8}]}, "ground_state": {"method": "r²SCAN", "program": "dft", "energy_above_hull_meV_per_atom": 11}, "notes_on_the_results": {"notes": ["By their coarse meshes of k-points, the list's energies can be several meV off.", "Spins are parallel out to 5.12 Å, and opposed in all of the Co–Co pairs at 5.44 Å and in all at 6.78 Å. The spins form (100) layers 2.2 to 2.6 Å apart, two up and two down.", "This is the lowest state found from 11 collinear starts. The list's distances and energies, per Co, are from rougher runs with fewer k-points, on the structure relaxed from parallel spins. With the two compared states relaxed and with the full k-points, this state lies 11.6 meV per Co below parallel spins."]}}